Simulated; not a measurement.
{"formula": "Sc3Zn2In4", "space_group": "C2/m", "property": "electric field gradients and quadrupole couplings", "method": {"name": "r²SCAN", "program": "dft", "known_error": "In our tests on 74 crystals, 83 quadrupole couplings of various elements lay typically 10% from the measured ones, and within 25% four times in five, though small ones can be far off."}, "notes": ["The gradients are for atoms at rest. Vzz is the tensor's principal value of largest size. A coupling is the size of eQVzz/h, for the isotope's tabulated quadrupole moment Q (Stone, IAEA, INDC(NDS)-0833, 2021). A site's number counts its element's sites in the structure's order.", "Spin–orbit coupling is left out, which can move the gradients at and beside In. In our tests it moved some heavy elements' by next to nothing, and Bi's in Bi₂Se₃ by over half."], "caution": "Some of these results are doubtful; see the notes after them.", "values": {"sites": {"Sc1": {"Vzz_1e21_V_per_m2": -3.14, "asymmetry": 0.15, "isotope": "45Sc", "quadrupole_coupling_size_MHz": 16.7, "highest_NQR_line_MHz": 3.57}, "Sc2": {"Vzz_1e21_V_per_m2": -3.13, "asymmetry": 0.05, "isotope": "45Sc", "quadrupole_coupling_size_MHz": 16.7, "highest_NQR_line_MHz": 3.57}, "Zn": {"Vzz_1e21_V_per_m2": 3.56, "asymmetry": 0.01, "isotope": "67Zn", "quadrupole_coupling_size_MHz": 10.5, "highest_NQR_line_MHz": 3.15}, "In1": {"Vzz_1e21_V_per_m2": 9.25, "asymmetry": 0.5, "Vzz_axis": "at 90° to its shortest bond (to Zn)", "isotope": "115In", "quadrupole_coupling_size_MHz": 173, "highest_NQR_line_MHz": 28.2}, "In2": {"Vzz_1e21_V_per_m2": 7.0, "asymmetry": 0.26, "Vzz_axis": "at 89° to its shortest bond (to Zn)", "isotope": "115In", "quadrupole_coupling_size_MHz": 131, "highest_NQR_line_MHz": 21.7}}}, "structure": {"cell": {"a": 10.459, "b": 4.651, "c": 8.717, "beta": 118.26}, "sites": [["Sc", "2a", 0, 0, 0], ["Sc", "4i", 0.3349, 0, 0.3358], ["Zn", "4i", 0.3904, 0, 0.7177], ["In", "4i", 0.062, 0, 0.3866], ["In", "4i", 0.286, 0, 0.9383]], "relaxed_in": "r²SCAN", "starting_structure": "a calculated one from the Alexandria database"}, "ground_state": {"method": "r²SCAN", "program": "dft", "energy_above_hull_meV_per_atom": 52, "magnetic_order": "none"}, "notes_on_the_results": {"notes": ["By Löwdin's projections, In1's p orbital along the axis of Vzz holds 0.88 electrons, and the two across it 0.99 each on average; In2's p orbital along the axis of Vzz holds 0.88 electrons, and the two across it 0.90 each on average. These counts move charge from anions to cations, so they compare only between sites with like neighbours, and to about 0.03 electron. In our tests an imbalance of under 0.2 electron followed the gradient poorly.", "At Sc1, Sc2 and Zn, a coarser mesh of k-points may change the gradient by up to a quarter, or by 0.04 × 10²¹ V/m² where it is small."]}, "run_times": {"this_property": ["r²SCAN single point with electric field gradients, 2 runs (9 atoms): 21 s (1,080 k-points) and 30 s (2,304 k-points) on 16 vCPUs (AMD EPYC).", "r²SCAN single point (9 atoms, 480 k-points): 9 s on 16 vCPUs (AMD EPYC).", "Together these used 16 vCPU-minutes."]}}